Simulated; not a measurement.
{"material": "amorphous SiO₂/largely crystalline HfO₂ with an oxide layer of 50% Ca and 50% Ce, at 10.9×10¹⁴ cations/cm²", "family": "thinner and thicker dipole layers between amorphous silica and largely crystalline hafnia", "design": {"dopant": "Ca", "codopant": "Ce", "share": 50, "cations": 12}, "added_cations_1e14_per_cm2": {"Ca": 5.44, "Ce": 5.44}, "method": "Learned potentials made this structure. NEP89 quenched the two films, and PET-MAD relaxed them, and then, with every mass set to 25 u, melted the middle of the stack at 5000 K, held it at 3200 K for 4.5 ps, cooled it to 1400 K in 9 ps and then to 100 K, and relaxed it. r²SCAN at 500 eV (PAW, Γ point, dipole correction) then relaxed it for up to 12 steps, towards 0.12 eV/Å. Atoms tagged 0 stayed where the potentials put them, and those tagged 2 moved as one body. The undoped stacks' and crystalline oxides' values were calculated beforehand in the DFT code, with the same PAW files. A threshold shift is the vacuum step of a blank, which is the same stack with a layer of HfO₂, less this stack's. The blank's layer has as many cations as this one. What HSE06 adds to the blank is taken from a blank with eight. No cell was tested for whether bonds still join the silica to the hafnia.", "check_against_measurements": "At this dose the method failed its check. With La, Al and Y, mean shifts from the blank were 0.37 V off, where predicting no shift gives 0.29, though the three came out in the measured order. From the stack with no layer, which wasn't the check's zero, they were 0.20 V off. The measured values were interpolated or scaled from other doses, and the other elements and quantities are unchecked at this one. No measured shift was compared for Ca. No measured shift was compared for Ce.", "limits": "There is no silicon channel, gate metal or fixed charge, and the layer was put at the interface by hand. The potentials have no explicit long-range electrostatics. PET-MAD's energies favour large dipoles more than r²SCAN's do, so it probably exaggerates differences between layers. The slab's free faces can set its gap. The melt's height is fixed by an assumed volume for each oxide, which the added thickness mostly repeats.", "note": "This is one small glass. Its step scatters from glass to glass by 0.6 to 1.2 V, depending on the layer, so only the mean of many is a prediction. A state's shares are as the DFT code divides it among the atoms, and another division would give other shares.", "zero_of_the_shifts": "The blank only adds HfO₂ to HfO₂, which should shift nothing, yet its vacuum step lies 0.41 ± 0.05 V from that of the stack with no layer, for an unknown cause. So the zero of these shifts is unsure by about that much, and those from the blank were mostly more negative than the measured ones.", "threshold_shift_of_all_cells_V": {"mean": -0.842, "standard_error": 0.06, "cells": 122, "mean_from_the_stack_with_no_layer": -0.416}, "r2SCAN": {"vacuum_step_hafnia_less_silica_eV": -1.371, "slab_gap_eV": 1.257, "highest_filled_state_shares": {"O": 0.78, "Si": 0.01, "Hf": 0.0, "Ce": 0.2, "Ca": 0.01}, "lowest_empty_state_shares": {"O": 0.05, "Si": 0.0, "Hf": 0.0, "Ce": 0.95, "Ca": 0.0}, "threshold_shift_V": -0.485, "largest_force_left_eV_per_angstrom": 0.12, "dopants": {"Ca": {"effective_coordination_number": 4.4, "oxygen_bond_angstrom": 2.354, "share_of_its_oxygens_on_Si": 0.74, "share_of_its_oxygens_on_Hf": 0.26}, "Ce": {"effective_coordination_number": 4.91, "oxygen_bond_angstrom": 2.218, "share_of_its_oxygens_on_Si": 0.57, "share_of_its_oxygens_on_Hf": 0.37}}, "Si_O_Si_bridges": 35, "oxygens_on_one_Si": 26, "O_O_bonds": 0}, "structure_from_the_learned_potentials": {"cell_angstrom": [10.5, 10.5, 31.0], "elements": "O O Si O O Si O Si Si O O O Si O O O O O O O O O O Si O O O O O Si Si O Si Si O O O O Si O O O O Si Si O Si Si Si O O Si Si O Si O O O Si O O O Si O Si O O Si O O O Si O O Hf O O O Hf O Hf O O O O O O Hf O O Hf O O O O O Hf O Hf O Hf O Hf O Hf Hf O Hf Hf Hf O Hf O O Hf O O Hf O Hf O Hf O O O O O O O O Hf Hf O Hf O O O O Hf O Hf O O O O Ce O O Ce O O Ca O O O O O O O O Ce Ca Ca O Ca O O Ca Ce O Ce O Ce Ca", "tags": "101110010000011110111100011001100101111000100010100000101101001000011010121221211211122112111121122211222212222121212122112212211112111222211212111111111111111111111111111111", "positions_angstrom": [[6.544, 6.792, 11.307], [4.267, 9.809, 9.094], [3.396, 1.674, 11.892], [0.837, 2.307, 15.187], [7.767, 9.038, 11.855], [1.011, 0.326, 7.047], [6.202, 9.382, 7.174], [7.281, 9.01, 13.491], [4.406, 6.244, 7.515], [1.91, 1.123, 5.945], [3.037, 5.492, 7.906], [6.726, 3.792, 5.486], [10.164, 8.204, 6.934], [1.154, 6.625, 10.258], [5.689, 8.966, 13.669], [0.316, 7.082, 13.074], [10.039, 0.278, 10.892], [7.624, 4.59, 7.904], [2.253, 9.211, 10.733], [7.753, 10.382, 14.243], [9.35, 4.627, 18.129], [2.847, 1.215, 10.399], [8.337, 10.475, 8.164], [10.288, 6.881, 9.475], [7.386, 8.302, 9.213], [1.93, 4.139, 9.673], [4.035, 3.153, 11.764], [5.408, 3.419, 7.768], [9.9, 5.67, 8.469], [6.137, 7.176, 16.823], [1.599, 9.569, 14.744], [10.489, 1.35, 7.752], [3.357, 1.663, 6.472], [2.01, 5.322, 10.809], [8.288, 2.269, 6.832], [3.429, 5.967, 11.22], [4.398, 0.553, 12.463], [7.15, 6.074, 17.557], [7.644, 7.812, 10.758], [9.252, 4.658, 5.982], [2.946, 2.609, 7.753], [0.332, 9.541, 6.321], [2.537, 0.343, 15.237], [2.288, 4.052, 8.081], [7.985, 3.82, 6.514], [8.599, 2.178, 9.468], [9.132, 1.568, 10.899], [4.647, 9.438, 7.553], [2.77, 10.291, 9.642], [0.233, 6.815, 6.299], [1.908, 10.267, 8.271], [6.268, 4.406, 8.757], [8.918, 1.454, 8.07], [4.84, 5.424, 6.15], [8.77, 6.18, 17.854], [10.433, 8.205, 8.548], [1.919, 4.365, 17.237], [6.458, 3.879, 10.223], [7.622, 9.087, 7.827], [9.206, 7.228, 10.647], [4.16, 0.255, 6.7], [5.475, 5.844, 8.724], [2.307, 1.89, 14.596], [4.175, 7.852, 7.306], [10.364, 5.351, 6.937], [8.543, 8.26, 6.774], [1.026, 4.237, 7.08], [0.668, 5.521, 13.432], [9.443, 7.655, 18.143], [4.233, 2.712, 5.556], [8.048, 7.677, 14.077], [5.255, 3.833, 6.171], [0.37, 0.791, 21.795], [6.725, 0.813, 25.454], [7.026, 2.599, 21.401], [6.728, 4.312, 25.464], [1.474, 0.811, 25.454], [5.86, 9.875, 19.613], [2.769, 9.553, 25.085], [6.295, 4.46, 13.492], [7.013, 6.068, 21.394], [9.495, 2.56, 23.695], [2.926, 0.789, 21.68], [5.611, 0.768, 21.851], [2.922, 4.264, 21.521], [9.166, 7.812, 25.506], [6.773, 6.059, 23.502], [4.383, 4.263, 19.953], [5.616, 4.244, 21.792], [6.77, 9.562, 23.497], [1.841, 6.019, 21.354], [0.396, 7.913, 21.853], [2.856, 7.853, 21.406], [8.148, 0.845, 21.545], [6.774, 2.569, 23.5], [0.407, 9.623, 19.796], [9.656, 4.312, 20.183], [1.522, 6.057, 23.502], [2.772, 2.556, 25.088], [6.726, 7.814, 25.455], [6.996, 9.555, 21.418], [8.179, 4.33, 21.608], [8.021, 9.559, 25.081], [4.242, 9.555, 23.695], [0.108, 0.81, 23.981], [8.022, 2.558, 25.085], [5.68, 5.948, 19.928], [8.022, 6.059, 25.087], [2.77, 6.054, 25.09], [0.107, 7.809, 23.981], [3.915, 7.806, 25.512], [4.345, 0.864, 20.224], [3.92, 4.305, 25.514], [1.702, 5.344, 14.676], [5.356, 7.807, 23.984], [3.184, 2.461, 19.762], [4.244, 6.057, 23.701], [9.563, 0.875, 20.057], [1.473, 7.806, 25.457], [0.11, 4.31, 23.985], [0.374, 6.066, 20.022], [1.748, 9.596, 21.364], [9.166, 0.807, 25.506], [9.493, 9.561, 23.689], [5.652, 7.899, 21.752], [3.914, 0.801, 25.508], [1.524, 2.566, 23.501], [3.089, 9.842, 19.535], [0.418, 4.254, 21.846], [0.357, 2.537, 19.864], [7.34, 10.076, 18.036], [5.361, 4.309, 23.988], [8.392, 6.112, 19.793], [1.778, 2.554, 21.358], [2.318, 8.847, 13.494], [4.246, 2.559, 23.701], [1.52, 9.557, 23.498], [9.17, 4.308, 25.508], [5.356, 0.807, 23.982], [8.164, 7.808, 21.661], [9.631, 7.817, 20.215], [1.477, 4.309, 25.463], [8.332, 9.508, 19.846], [9.494, 6.059, 23.698], [4.83, 7.593, 17.663], [0.468, 8.91, 12.036], [1.183, 8.847, 16.124], [9.273, 6.164, 16.205], [0.333, 4.301, 16.212], [7.088, 8.552, 16.76], [8.72, 2.292, 12.194], [5.354, 0.621, 14.498], [3.644, 2.649, 15.029], [8.32, 2.632, 19.708], [9.811, 4.754, 13.953], [2.123, 1.733, 12.965], [5.04, 4.084, 17.906], [0.144, 10.0, 14.049], [1.2, 4.771, 12.091], [5.741, 6.352, 15.499], [5.291, 4.875, 11.691], [9.45, 8.404, 15.728], [1.479, 10.176, 17.837], [3.136, 5.924, 19.679], [4.134, 8.765, 12.151], [9.14, 0.499, 17.99], [5.726, 2.468, 19.852], [9.304, 1.547, 14.195], [7.72, 5.453, 14.581], [6.364, 1.07, 17.213], [6.92, 3.156, 17.689], [7.921, 3.483, 15.855], [4.359, 7.738, 19.754], [3.782, 4.735, 15.942]]}, "structure_after_r2SCAN": {"cell_angstrom": [10.5, 10.5, 31.0], "elements": "O O Si O O Si O Si Si O O O Si O O O O O O O O O O Si O O O O O Si Si O Si Si O O O O Si O O O O Si Si O Si Si Si O O Si Si O Si O O O Si O O O Si O Si O O Si O O O Si O O Hf O O O Hf O Hf O O O O O O Hf O O Hf O O O O O Hf O Hf O Hf O Hf O Hf Hf O Hf Hf Hf O Hf O O Hf O O Hf O Hf O Hf O O O O O O O O Hf Hf O Hf O O O O Hf O Hf O O O O Ce O O Ce O O Ca O O O O O O O O Ce Ca Ca O Ca O O Ca Ce O Ce O Ce Ca", "tags": "101110010000011110111100011001100101111000100010100000101101001000011010121221211211122112111121122211222212222121212122112212211112111222211212111111111111111111111111111111", "positions_angstrom": [[6.534, 6.845, 11.329], [4.267, 9.809, 9.094], [3.42, 1.693, 11.858], [0.932, 2.258, 15.212], [7.792, 9.083, 11.822], [1.011, 0.326, 7.047], [6.202, 9.382, 7.174], [7.346, 9.038, 13.465], [4.406, 6.244, 7.515], [1.91, 1.123, 5.945], [3.037, 5.492, 7.906], [6.726, 3.792, 5.486], [10.164, 8.204, 6.934], [1.157, 6.647, 10.258], [5.755, 9.041, 13.649], [0.314, 7.054, 13.076], [10.057, 0.261, 10.858], [7.624, 4.59, 7.904], [2.281, 9.221, 10.719], [7.879, 10.371, 14.24], [9.388, 4.63, 17.927], [2.848, 1.229, 10.376], [8.337, 10.475, 8.164], [10.288, 6.881, 9.475], [7.386, 8.302, 9.213], [1.94, 4.146, 9.667], [3.987, 3.198, 11.733], [5.408, 3.419, 7.768], [9.9, 5.67, 8.469], [6.15, 7.184, 16.575], [1.715, 9.52, 14.662], [10.489, 1.35, 7.752], [3.357, 1.663, 6.472], [2.037, 5.343, 10.777], [8.288, 2.269, 6.832], [3.444, 6.009, 11.179], [4.466, 0.6, 12.399], [7.196, 6.055, 17.236], [7.651, 7.834, 10.757], [9.252, 4.658, 5.982], [2.946, 2.609, 7.753], [0.332, 9.541, 6.321], [2.63, 0.3, 15.181], [2.288, 4.052, 8.081], [7.985, 3.82, 6.514], [8.599, 2.178, 9.468], [9.142, 1.545, 10.885], [4.647, 9.438, 7.553], [2.779, 10.307, 9.628], [0.233, 6.815, 6.299], [1.908, 10.267, 8.271], [6.268, 4.406, 8.757], [8.918, 1.454, 8.07], [4.84, 5.424, 6.15], [8.797, 6.187, 17.663], [10.433, 8.205, 8.548], [2.069, 4.437, 17.156], [6.453, 3.886, 10.224], [7.622, 9.087, 7.827], [9.203, 7.219, 10.649], [4.16, 0.255, 6.7], [5.475, 5.844, 8.724], [2.375, 1.856, 14.558], [4.175, 7.852, 7.306], [10.364, 5.351, 6.937], [8.543, 8.26, 6.774], [1.026, 4.237, 7.08], [0.715, 5.496, 13.393], [9.464, 7.677, 17.91], [4.233, 2.712, 5.556], [8.096, 7.68, 13.996], [5.255, 3.833, 6.171], [0.398, 0.829, 21.54], [6.766, 0.853, 25.207], [7.047, 2.635, 21.17], [6.769, 4.353, 25.217], [1.515, 0.851, 25.208], [5.873, 9.899, 19.377], [2.81, 9.594, 24.839], [6.338, 4.406, 13.445], [7.028, 6.104, 21.141], [9.536, 2.601, 23.448], [2.962, 0.828, 21.453], [5.648, 0.812, 21.609], [2.952, 4.295, 21.286], [9.207, 7.853, 25.26], [6.814, 6.1, 23.256], [4.395, 4.306, 19.714], [5.645, 4.28, 21.545], [6.811, 9.603, 23.25], [1.869, 6.056, 21.115], [0.424, 7.972, 21.598], [2.88, 7.894, 21.169], [8.176, 0.872, 21.296], [6.815, 2.61, 23.254], [0.432, 9.674, 19.53], [9.678, 4.338, 19.977], [1.563, 6.097, 23.256], [2.813, 2.597, 24.842], [6.767, 7.854, 25.209], [7.023, 9.582, 21.173], [8.204, 4.383, 21.381], [8.062, 9.6, 24.834], [4.283, 9.596, 23.448], [0.149, 0.851, 23.734], [8.063, 2.599, 24.838], [5.709, 5.97, 19.667], [8.063, 6.1, 24.841], [2.811, 6.095, 24.843], [0.148, 7.85, 23.735], [3.956, 7.847, 25.266], [4.373, 0.902, 19.997], [3.961, 4.346, 25.268], [1.797, 5.358, 14.594], [5.397, 7.848, 23.738], [3.206, 2.488, 19.523], [4.285, 6.098, 23.455], [9.576, 0.91, 19.811], [1.514, 7.847, 25.211], [0.152, 4.35, 23.738], [0.382, 6.102, 19.801], [1.773, 9.639, 21.118], [9.207, 0.848, 25.259], [9.534, 9.601, 23.442], [5.681, 7.934, 21.496], [3.955, 0.842, 25.261], [1.565, 2.607, 23.254], [3.124, 9.872, 19.318], [0.456, 4.282, 21.604], [0.379, 2.572, 19.613], [7.315, 10.099, 17.793], [5.402, 4.35, 23.742], [8.399, 6.145, 19.509], [1.808, 2.586, 21.112], [2.406, 8.796, 13.402], [4.287, 2.6, 23.454], [1.561, 9.598, 23.252], [9.21, 4.348, 25.262], [5.396, 0.848, 23.736], [8.198, 7.831, 21.406], [9.658, 7.869, 19.967], [1.518, 4.35, 25.216], [8.351, 9.538, 19.594], [9.535, 6.1, 23.452], [4.853, 7.595, 17.431], [0.522, 8.895, 11.998], [1.295, 8.791, 16.031], [9.384, 6.147, 16.034], [0.462, 4.31, 16.16], [7.104, 8.55, 16.558], [8.738, 2.252, 12.19], [5.446, 0.69, 14.465], [3.721, 2.627, 14.937], [8.341, 2.679, 19.5], [9.903, 4.663, 13.908], [2.151, 1.702, 12.936], [5.096, 4.098, 17.682], [0.262, 9.976, 13.974], [1.237, 4.766, 12.047], [5.729, 6.374, 15.252], [5.287, 4.889, 11.692], [9.55, 8.395, 15.606], [1.602, 10.272, 17.619], [3.156, 5.964, 19.462], [4.263, 8.794, 12.071], [9.076, 0.582, 17.744], [5.755, 2.499, 19.614], [9.343, 1.606, 14.219], [7.799, 5.442, 14.474], [6.309, 1.072, 16.966], [6.961, 3.144, 17.499], [7.981, 3.398, 15.686], [4.37, 7.78, 19.522], [3.85, 4.775, 15.764]]}, "run_times": ["melt and quench of 2 cells with the learned potential PET-MAD, 64 runs (174 atoms): 2,897 to 6,172 s each on 4 vCPUs (AMD EPYC, Intel Xeon).", "r²SCAN relaxation, 128 runs (174 atoms): 492 to 6,508 s each on 16 vCPUs (AMD EPYC, Intel Xeon).", "HSE06 single point, 3 runs (174 atoms): 1,021 to 1,399 s each on 16 vCPUs (Intel Xeon)."]}